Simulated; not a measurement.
{"formula": "TiAl", "space_group": "P4/mmm", "property": "surface energy and work function", "of": {"face": "(1 0 0)", "termination": "half a plane of Al, with Ti at 1.41 Å beneath it as cut"}, "method": {"name": "r²SCAN on a slab", "program": "dft"}, "notes": ["The cut leaves half of one plane on each side, and a face that ends in a whole plane can have very different values.", "The cut breaks 34.9 Ti–Al (2.85 Å), 8.7 Al–Al (2.81 Å) and 8.7 Ti–Ti (2.81 Å) bonds per nm², for the two new faces together.", "The slab is bare and stoichiometric. A learned potential (PET-OMat) chose its cut and starting positions, from which r²SCAN relaxed it."], "caution": "Some of these results are doubtful; see the notes after them.", "values": {"surface_energy_J_per_m2": null, "work_function_eV": null}, "structure": {"cell": {"a": 2.81, "c": 4.075}, "sites": [["Ti", "1a", 0, 0, 0], ["Al", "1d", 0.5, 0.5, 0.5]], "relaxed_in": "r²SCAN", "starting_structure": "a calculated one from the Materials Project", "slab": {"atoms": 32, "thickness_A": 11.2, "surface_cell": {"a": 5.62, "b": 8.15, "gamma": 90.0}}}, "ground_state": {"method": "r²SCAN", "program": "dft", "energy_above_hull_meV_per_atom": 0, "magnetic_order": "antiferromagnetic", "kind_of_order_is_decided_in_this_method": false}, "notes_on_the_results": {"notes": ["The slab, or the cell that it's set against, may not have kept the crystal's state of spins and orbitals. So its figures are unreliable, and none is given as a value.", "The remaining notes are on the crystal's structure and ground state.", "The magnetic order is undecided, since the lowest states are too close to rank with confidence. Only some starts reach its moments, and DFT often gives such a metal moments that the real one lacks, so this one's may not be real."], "on_the_method": {"known_error": "None applies, since it gives no value."}}, "run_times": {"this_property": ["The learned potential PET-OMat, first guess at the structure, which DFT may not use (4 atoms): 10 s on 4 vCPUs (AMD EPYC).", "The learned potential PET-OMat, screening and relaxations of candidate slabs, 4 runs (at most 96 atoms): from 22 s (1 face) to 73 s (12 faces) on 16 vCPUs, summing to 2.4 min.", "r²SCAN relaxation in a fixed cell, with its SCF unconverged, 2 runs (spin-polarised, cell with vacuum): 6.8 min (16 atoms, 64 k-points, 2 steps) and 13 min (20 atoms, 56 k-points, 3 steps) on 16 vCPUs.", "r²SCAN relaxation in a fixed cell (20 atoms, 56 k-points, spin-polarised, cell with vacuum, 4 steps): 8.2 min on 32 vCPUs (Intel Xeon).", "r²SCAN relaxation in a fixed cell, 4 runs (spin-polarised, cell with vacuum): from 2.2 min (12 atoms, 100 k-points, 3 steps) to 14 min (32 atoms, 35 k-points, 4 steps) on 16 vCPUs, summing to 37 min.", "r²SCAN single point, 4 runs (spin-polarised): from 63 s (8 atoms, 1,680 k-points) to 12 min (20 atoms, 110 k-points, cell with vacuum) on 16 vCPUs, summing to 19 min.", "r²SCAN single point, 3 runs (4 atoms, spin-polarised): from 85 s (2,904 k-points) to 2.8 min (3,190 k-points) on 4 vCPUs, summing to 5.7 min.", "r²SCAN single point (32 atoms, 70 k-points, spin-polarised, cell with vacuum): 11 min on 32 vCPUs (AMD EPYC).", "Together these used 31 vCPU-hours.", "These runs were for 4 cuts of its faces together."]}}